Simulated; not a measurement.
{"formula": "La8Co3", "space_group": "R-3", "property": "orbital make-up of the electronic states", "method": {"name": "r²SCAN, with Löwdin's projections of the states", "program": "our DFT code", "known_error": "In our tests on 61 crystals, our DFT code and VASP agreed within 0.05 eV on a centre and 1 point on a share nine times in ten, but another choice of orbitals often changes a share by 10 to 60% of itself, and typically moves a centre by 0.1 eV, or by 0.3 for an early metal's d and 0.7 for a metal's p."}, "notes": ["Our DFT code projects the states on free atoms' orbitals, made orthogonal by Löwdin's method, and our own script averages over energy, so counts and shares are approximate.", "A shell's centre is the mean energy of the middle 80% of its filled states, over all its element's atoms, and its marks are the means around their 10% and 90% points. Its count includes its share of the bonds, so a formally empty shell has one too.", "Energies are from the Fermi level, and states are counted down to −12 eV, or −17 for La 5d. A shell may have gaps between its marks, so its centre is a mean and needn't be a level. Weight in a distant band can pull a mark far out, and the centre too.", "Densities of states are of both spins, and are converged to about 5%, except beside narrow peaks and in dips. Those at the Fermi level are averaged over about 0.1 eV, so beside a steep edge they take in its tail.", "The rest of the states lies in shells that aren't named, such as most elements' outer s, or in no orbital, as between the atoms. Most metals' empty p shells aren't projected on, so their neighbours' counts and shares take in part of that weight.", "The d shell of La is wide enough to take in part of the neighbours' states, so its weight in the filled states and at the Fermi level can be too high.", "The f shell of La is empty in the free atom, so its count is mixed in from other states, and its weight in the filled states and at the Fermi level depends much on the projection.", "The remaining notes are on the crystal's structure and ground state.", "r²SCAN puts the magnetic metals Cr, Fe and Co too low in energy beside many of their compounds, so one that has been made can seem unstable, most of all where that element is among its competing phases."], "caution": "The crystal's structure or ground state is in some doubt; see the notes after the results.", "structure": {"cell": {"a": 9.972, "c": 11.733}, "sites": [["La", "6c", 0, 0, 0.1767], ["La", "18f", 0.0374, 0.433, 0.2744], ["Co", "9d", 0.5, 0, 0.5]], "relaxed_in": "r²SCAN", "starting_structure": "a calculated one from the Alexandria database"}, "values": {"filled_shells": {"La 5d": {"electrons_per_atom": 2.3, "centre_eV": -1.44, "lower_mark_eV": -2.6, "upper_mark_eV": -0.3}, "La 4f": {"electrons_per_atom": 0.2, "centre_eV": -1.26, "lower_mark_eV": -2.2, "upper_mark_eV": -0.2}, "Co 3d": {"electrons_per_atom": 7.9, "centre_eV": -1.69, "lower_mark_eV": -2.2, "upper_mark_eV": -1.0}}, "states_at_the_fermi_level_per_eV_per_atom": 0.91, "mean_states_per_eV_per_atom_in_ranges_from_the_fermi_level": {"−1.5 to 0 eV": 1.25, "−0.3 to 0 eV": 0.92, "0 to 0.3 eV": 0.98, "0 to 1.5 eV": 1.36}, "shares_at_the_fermi_level_percent": {"La 5d": 68, "Co 3d": 13, "La 4f": 7, "the rest": 12}, "states_at_the_fermi_level_per_eV_per_atom_of_its_element": {"La 5d": 0.85, "La 4f": 0.086, "Co 3d": 0.42}}, "ground_state": {"method": "r²SCAN", "program": "our DFT code", "energy_above_hull_meV_per_atom": 94, "magnetic_order": "ferromagnetic", "kind_of_order_is_decided_in_this_method": false}, "notes_on_the_results": {"notes": ["Within 1.5 eV of the Fermi level the density of states, per eV and atom and averaged over about 0.1 eV, is highest (2.53) at the lower end of that range. Within 1.5 eV of the Fermi level it is lowest (0.85) at −0.40 eV.", "The remaining notes are on the crystal's structure and ground state.", "The magnetic order is undecided, since the lowest states are too close to rank with confidence. DFT often gives a metal weak moments that the real one lacks, so this one's may not be real."]}, "run_times": {"this_property": ["Our DFT code, r²SCAN single point with density of states (11 atoms, 5×5×5 k-mesh, 10×10×10 k-mesh for the density of states, spin-polarised): 1.7 min on 16 vCPUs (AMD EPYC)."]}}